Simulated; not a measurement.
{"formula": "HoPt2", "space_group": "Fd-3m", "property": "relaxed structure and ground state", "method": {"name": "r²SCAN", "program": "VASP 6.6.1", "in_general": "The crystal is relaxed with density functional theory in VASP, a plane-wave PAW code, using r²SCAN, a meta-GGA functional, with spin. DFT starts from a learned potential's guess (PET-MAD or PET-OMat) where that lies near the starting structure, and from the starting structure too where the guess goes far. A few collinear magnetic orders are tried wherever a moment survives, and the relaxation keeps the starting symmetry unless such an order lowers it. All this is at 0 K, for perfectly ordered crystals, without zero-point energy, spin–orbit coupling, a Hubbard U or long-range dispersion forces. VASP gives the energies, forces and stresses, and our own optimiser moves the atoms and the cell, with the stress corrected for the finite cutoff.", "caveats": ["Holding 4f in the core leaves false steps in formation energy. Beyond La's own error against measurement, our sesquioxides in plain r²SCAN are bound too weakly by 0.4 eV for each Pr, 0.2 for Nd and 0.1 for Sm, Gd or Lu, and too strongly by 0.1 for Tb to Er and 0.25 for Tm.", "The steps are smaller in halides and alloys. The energy above competing phases mostly cancels these steps. A frozen 4f shell overstates the lanthanides' contraction. In our r²SCAN tests against measured cells, insulators' volumes were typically 2% too large with Pr or Nd and 1 to 2% too small with Dy to Tm, against 0.5% too large with Y, La or Lu.", "Our PAW files hold the 4f electrons of Ho in the core, as those of a trivalent ion, so its 4f moments and levels are left out unless a method treats that shell by name."]}, "notes": ["Ho is calculated as trivalent, with its 4f electrons held in the core, so their moment and levels are left out.", "Holding 4f in the core leaves false steps in formation energy. Beyond La's own error against measurement, our sesquioxides in plain r²SCAN are bound too weakly by 0.4 eV for each Pr, 0.2 for Nd and 0.1 for Sm, Gd or Lu, and too strongly by 0.1 for Tb to Er and 0.25 for Tm. The steps are smaller in halides and alloys. The energy above competing phases mostly cancels these steps. A frozen 4f shell overstates the lanthanides' contraction. In our r²SCAN tests against measured cells, insulators' volumes were typically 2% too large with Pr or Nd and 1 to 2% too small with Dy to Tm, against 0.5% too large with Y, La or Lu."], "structure": {"origin_choice": 2, "cell": {"a": 7.615}, "sites": [["Ho", "8a", 0.125, 0.125, 0.125], ["Pt", "16d", 0.5, 0.5, 0.5]], "relaxed_in": "r²SCAN", "starting_structure": "a measured one from the Crystallography Open Database", "before_relaxation": {"space_group": "Fd-3m", "origin_choice": 2, "cell": {"a": 7.586}, "sites": [["Ho", "8a", 0.125, 0.125, 0.125], ["Pt", "16d", 0.5, 0.5, 0.5]]}}, "values": {"volume_Å3_per_atom": 18.4, "density_g_per_cm3": 16.7, "band_gap_eV": 0.0, "magnetic_order_without_4f_moments": "none"}, "measured": ["Measured at an unlisted temperature: a = 7.586 Å (Transactions of the Metallurgical Society of AIME 236, 1509, 1966; COD 1537883). The relaxed volume is 1.1% larger."], "notes_on_the_results": {"notes": ["Relaxed HoPt₂: space group Fd-3m, 6 atoms in the primitive cell, 18.40 Å³ per atom, 16.70 g/cm³", "Neighbours: Ho has 12 Pt at 3.16 Å and 4 Ho at 3.30 Å. Pt has 6 Pt at 2.69 Å and 6 Ho at 3.16 Å [icosahedron].", "Formation energy: −1.204 eV per atom, from hcp Ho (space group P6_3/mmc; taken without spin, though weak 5d moments would lower it by about 20 meV per atom) and fcc Pt (space group Fm-3m).", "Magnetism: no moments. No lower state came from starting with parallel spins. Ho's 4f moment is left out, since its 4f electrons are held in the core.", "Band gap (r²SCAN): none, so it is a metal. The density of states at the Fermi level, averaged over about 0.1 eV, is 0.49 per eV per atom."]}, "run_times": {"this_calculation": ["The learned potential PET-OMat, first guess at the structure, which DFT may not use (6 atoms): 7 s on 4 vCPUs (AMD EPYC).", "VASP, r²SCAN single point, 4 runs (6 atoms): from 37 s (6×6×6 k-mesh, light settings) to 1.7 min (6×6×6 k-mesh, spin-polarised, light settings) on 4 vCPUs (AMD EPYC), summing to 4.3 min.", "The learned potential PET-OMat, finite-difference Hessian to precondition DFT's relaxation (6 atoms): 6 s on 4 vCPUs (AMD EPYC).", "VASP, r²SCAN relaxation (6 atoms, 6×6×6 k-mesh, 2 steps): 88 s on 4 vCPUs (AMD EPYC).", "VASP, r²SCAN single point with band energies (6 atoms, 432 k-points, bands at 45 k-points): 2.4 min on 4 vCPUs (AMD EPYC).", "Together these used 34 vCPU-minutes."]}}